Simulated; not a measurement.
{"formula": "Sc3GeN", "space_group": "Cmcm", "property": "Bader charges", "method": {"name": "r²SCAN, with Bader's analysis of the density", "program": "our DFT code", "known_error": "In our tests on over 100 crystals, our DFT code's and VASP's mean charges of an element differed by 0.01 e in the median, and by about 0.3 e at most, in perchlorates, where our DFT code's match a calculation with all the electrons."}, "notes": ["Sites are numbered by element in the order of the structure's list, and are given only where an element's atoms differ by 0.05 e or more.", "A Bader charge is not an oxidation state: in a salt it's usually smaller, and in an alloy it also counts how the atoms share the space.", "Our own script averages the atoms' charges, and gives any maximum of the density on a bond between two like atoms of a non-metal or metalloid to those atoms.", "Electrons between the atoms, as in an electride, count as an atom's unless the density has a maximum there."], "structure": {"cell": {"a": 3.371, "b": 11.435, "c": 8.673}, "sites": [["Sc", "4c", 0, 0.0463, 0.25], ["Sc", "8f", 0, 0.3758, 0.0466], ["Ge", "4c", 0, 0.7464, 0.25], ["N", "4a", 0, 0, 0]], "relaxed_in": "r²SCAN", "starting_structure": "a calculated one from the Alexandria database"}, "values": {"mean_charges_e": {"Sc": 1.43, "Ge": -2.08, "N": -2.03}, "charges_of_unlike_sites_e": {"Sc1": 1.31, "Sc2": 1.5}, "mean_basin_volumes_Å3": {"Sc": 12.0, "Ge": 31.2, "N": 15.0}, "electrons_outside_the_atoms_per_formula_unit": 0.2}, "ground_state": {"method": "r²SCAN", "program": "our DFT code", "energy_above_hull_meV_per_atom": 69, "magnetic_order": "none"}, "notes_on_the_results": {"notes": ["The density has maxima away from the nuclei, whose 0.20 electrons per formula unit belong to no atom."]}, "run_times": {"this_property": ["Our DFT code, r²SCAN single point with Bader charges (10 atoms, 576 k-points): 36 s on 4 vCPUs (AMD EPYC)."]}}